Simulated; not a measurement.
{"formula": "Ba2Zn2Bi2O", "space_group": "P6_3/mmc", "property": "surface energy and work function", "of": {"face": "(1 0 -1 1)", "termination": "half a plane of Ba, with Bi at 0.21 Å beneath it as cut"}, "method": {"name": "r²SCAN+rVV10 on a slab", "program": "dft", "known_error": "In our r²SCAN tests, work functions were 0.2 eV too low on average and up to 0.7 (37 faces of 16 crystals), and five elements' mean surface energies within 21% of measurement; compounds' are untested."}, "notes": ["The surface stress is rough: in our test on one face of a metal, it went from 0.8 to 1.9 N/m with the mesh and the thickness.", "The cut leaves half of one plane on each side, and a face that ends in a whole plane can have very different values.", "The cut breaks 11.4 Ba–Bi (3.53 to 3.88 Å), 6.2 Zn–Bi (2.81 Å), 4.1 Ba–Zn (3.35 Å) and 2.1 Ba–O (2.69 Å) bonds per nm², besides 5.2 Ba–Zn (4.09 Å) contacts, for the two new faces together.", "The slab is bare and stoichiometric. A learned potential (PET-OMat) chose its cut and starting positions, from which r²SCAN+rVV10 relaxed it, with its middle held. A reconstruction may have been missed, and no other thickness was tried.", "The values leave out spin–orbit coupling.", "The remaining notes are on the crystal's structure and ground state.", "Without spin–orbit coupling, the gap in r²SCAN+rVV10 of a compound of Pb, Bi or Po can be far wider than the real one, as it is in PbTe and Bi₂Te₃."], "caution": "Some of these results are doubtful; see the notes after them.", "values": {"surface_energy_J_per_m2": 0.97, "work_function_eV": 3.7, "tensile_surface_stress_averaged_over_directions_N_per_m": 0.6, "outer_atoms_move_out_from_slab_middle_A": {"Ba": 0.12}}, "structure": {"cell": {"a": 4.666, "c": 20.284}, "sites": [["Ba", "2a", 0, 0, 0], ["Ba", "2b", 0, 0, 0.25], ["Zn", "4f", "1/3", "2/3", 0.1515], ["Bi", "4f", "1/3", "2/3", 0.6126], ["O", "2c", "1/3", "2/3", 0.25]], "relaxed_in": "r²SCAN+rVV10", "starting_structure": "a guess, made by putting other elements into another crystal's structure, and relaxing or resizing it with learned potentials", "slab": {"atoms": 84, "thickness_A": 11.9, "surface_cell": {"a": 9.33, "b": 20.81, "gamma": 83.6}}}, "ground_state": {"method": "r²SCAN+rVV10", "program": "dft", "energy_above_hull_meV_per_atom": 0, "magnetic_order": "none"}, "notes_on_the_results": {"notes": ["Relaxing moves Zn atoms by up to 1.2 Å, so the values are of a face that has rearranged, and may no longer end as it was cut.", "Another cut of this face gives 0.84 J/m²."]}, "run_times": {"this_property": ["The learned potential PET-OMat, first guess at the structure, which DFT may not use (14 atoms): 7 s on 4 vCPUs (AMD EPYC).", "The learned potential PET-OMat, screening and relaxations of candidate slabs, 3 runs (at most 112 atoms): from 44 s (1 face) to 3.6 min (15 faces) on 16 vCPUs, summing to 7.0 min.", "r²SCAN+rVV10 relaxation in a fixed cell, 5 runs (cell with vacuum): from 30 s (14 atoms, 64 k-points, 6 steps) to 6.8 min (84 atoms, 8 k-points, 8 steps) on 16 vCPUs (Intel Xeon), summing to 19 min.", "r²SCAN+rVV10 single point, 8 runs: from 14 s (14 atoms, 576 k-points) to 7.8 min (84 atoms, 18 k-points, cell with vacuum) on 16 vCPUs (Intel Xeon), summing to 20 min.", "r²SCAN+rVV10 single point with band energies, 2 runs (cell with vacuum): 3.8 min (42 atoms, 36 k-points, bands at 13 k-points) and 8.0 min (84 atoms, 18 k-points, bands at 10 k-points) on 16 vCPUs (Intel Xeon).", "Together these used 15 vCPU-hours.", "These runs were for 5 cuts of its faces together."]}}